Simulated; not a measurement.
{"formula": "Fr2RbTaTe4", "space_group": "I-42m", "property": "band gap under pressure", "method": {"name": "r²SCAN+rVV10, from cells of slightly less and more volume with the shape and atoms relaxed, at 0 K", "program": "dft", "known_error": "In our tests of r²SCAN on nine mostly stiff crystals without moments, the gap's dE/d ln V was on average 1.0 eV from the measured one and its dE/dP 7 meV per GPa, though a soft crystal's error per GPa can be many times that."}, "notes": ["The slopes leave out spin–orbit coupling, which can change them.", "The remaining notes are on the crystal's structure and ground state.", "Nearly all the compounds of Fr from which the hull is built are copies of like elements' compounds, so a missing competing phase is likelier than usual.", "The gap in r²SCAN+rVV10 is typically 20 to 30% too narrow, by our tests.", "With spin–orbit coupling a gap in r²SCAN+rVV10 is usually too narrow, so it needn't be nearer the real one than the gap without."], "caution": "Some of these results are doubtful; see the notes after them.", "structure": {"cell": {"a": 9.261, "c": 8.704}, "sites": [["Fr", "4c", 0, 0.5, 0], ["Rb", "2a", 0, 0, 0], ["Ta", "2b", 0, 0, 0.5], ["Te", "8i", 0.1634, 0.1634, 0.3257]], "relaxed_in": "r²SCAN+rVV10", "starting_structure": "a guess, made by putting other elements into another crystal's structure, with its cell estimated from like compounds, by learned potentials and a fit to DFT's volumes"}, "values": {"gap_slope_with_pressure_meV_per_GPa": -53.1, "gap_slope_with_log_volume_eV": 0.67, "least_direct_gap_slope_with_log_volume_eV": 0.67, "hydrostatic_bulk_modulus_GPa": 12.6}, "ground_state": {"method": "r²SCAN+rVV10", "program": "dft", "energy_above_hull_meV_per_atom": 13, "band_gap_eV": 1.69, "band_gap_with_spin_orbit_eV": 1.55, "magnetic_order": "none"}, "notes_on_the_results": {"notes": ["With 2% less and more volume (steps of 0.02 in ln V), and the shape and atoms relaxed, the pressure changes by +0.26 and −0.24 GPa, which is a bulk modulus of 12.6 GPa. Each 1% of volume changes a by 0.33% and c by 0.34%.", "The r²SCAN+rVV10 gap changes by −14 meV when squeezed and by +13 meV when stretched, so dE/d ln V is 0.67 eV and dE/dP is −53.1 meV per GPa.", "The gap stays direct, so the least direct gap has nearly the same slope.", "In this method a strain lowers the structure's energy, so it is mechanically unstable, and these results are for it with its symmetry kept.", "A slope of under 1 eV in the volume is within the method's error, so even its sign is unsure."]}, "run_times": {"this_property": ["r²SCAN+rVV10 relaxation in a fixed cell, 5 runs (8 atoms, 5×5×5 k-mesh): from 17 s (1 step) to 41 s (3 steps) on 16 vCPUs (Intel Xeon), summing to 2.6 min.", "r²SCAN+rVV10 single point with band energies, 3 runs (8 atoms, 3×3×3 k-mesh): from 40 s (bands at 14 k-points) to 50 s (bands at 15 k-points) on 4 vCPUs (Intel Xeon), summing to 2.2 min.", "Together these used 51 vCPU-minutes."]}}